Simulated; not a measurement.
{"formula": "AgInTeSe", "space_group": "Cc", "property": "point defect", "of": {"defect": "Se vacancy"}, "method": {"name": "HSE06 supercell at one k-point, with the atoms held where r²SCAN+rVV10 left them after a search in PBEsol, and corrected for its size", "program": "VASP 6.6.1, with our DFT code for the band gap and the permittivities, and pydefect 0.10.1 for the correction", "known_error": "Seven anion vacancies' levels were 0.5 eV from measured ones on average."}, "notes": ["The remaining notes are on the crystal's structure and ground state.", "r²SCAN+rVV10 puts Cu's and Ag's filled d levels too high, so such a compound's gap is typically 0.6 to 1.1 eV too narrow, and can close.", "With spin–orbit coupling a gap in r²SCAN+rVV10 is usually too narrow, so it needn't be nearer the real one than the gap without."], "caution": "Some of these results are doubtful; see the notes after them.", "structure": {"cell": {"a": 8.888, "b": 8.899, "c": 7.527, "beta": 125.23}, "sites": [["Ag", "4a", 0, 0.1396, 0], ["In", "4a", 0.0198, 0.383, 0.4984], ["Te", "4a", 0.135, 0.1214, 0.7482], ["Se", "4a", 0.1362, 0.3796, 0.2495]], "relaxed_in": "r²SCAN+rVV10", "starting_structure": "a calculated one from the Open Quantum Materials Database"}, "values": {"host_band_gap_eV": 0.92, "stable_charges": [2, 0], "transition_levels": [{"charges": "+2/0", "above_valence_band_eV": 0.23, "below_conduction_band_eV": 0.69}]}, "ground_state": {"method": "r²SCAN+rVV10", "program": "our DFT code", "energy_above_hull_meV_per_atom": 7, "magnetic_order": "none"}, "notes_on_the_results": {"notes": ["Charges from +2 to −2 were calculated, in a supercell of 48 atoms whose images lie 11.7 Å apart. There, at one mean-value k-point, away from Γ, VASP relaxed 13 defect structures with PBEsol, and then, with r²SCAN+rVV10, the best at each charge that the defect held. A relaxation stops, often at its first step in the second functional, once it is predicted to gain under 4 meV more in the first or 8 meV in the second, and that gain is counted. One that runs out of steps may have up to 50 meV left. The size correction (after Kumagai and Oba) uses a static permittivity of 10.3 to 11.2 by axis, from our DFT code's perturbation theory with r²SCAN. That functional gives this crystal a direct gap of only 0.48 eV, so the permittivity is a rough one, from a coarse k-mesh that avoids the points of high symmetry.", "VASP then ran HSE06 on six of the defect's structures and on the perfect cell, with the atoms held. Those are the states that were stable in r²SCAN or might become so, and the hybrid hasn't tested any other charge. The valence-band top is the perfect cell's highest level, moved by r²SCAN's step from its k-point to the true top, and the gap of 0.9 eV is HSE06's by our DFT code. These values leave out spin–orbit coupling, which narrows the ground state's gap by 0.10 eV.", "As the Fermi level rises through the gap, the defect's charge goes from +2 to 0. (+2/0) lies 0.23 eV above the valence-band top and 0.69 eV below the conduction-band bottom. It takes more than one electron at once (negative U), and there the charge +1 lies 0.41 eV higher. No negative state was found to be stable in the gap (though the crossing (0/−1) lies only 0.13 eV inside the conduction band).", "Counting from the valence-band top, the study from r²SCAN+rVV10's energies, in the same gap, has (+2/0) at 0.06 eV; (0/−1) at 0.68 eV.", "At a charge of +2, its 2 nearest In (at first 2.61 Å away) move about 0.85 Å outwards, and its 2 nearest Ag (at first 2.64 Å away) move about 0.75 Å outwards. At a charge of 0, its 2 nearest In (at first 2.61 Å away) move about 0.55 Å inwards, and its 2 nearest Ag (at first 2.64 Å away) move about 0.7 Å outwards.", "That near the valence-band top, and at so high a charge, (+2/0) may not lie in the gap at all, given the error of the correction for the cell's size."]}, "run_times": {"this_property": ["Our DFT code, r²SCAN single point, 2 runs (8 atoms): 12 s (36 k-points) and 30 s (180 k-points) on 4 vCPUs (AMD EPYC).", "Our DFT code, r²SCAN single point with band energies (8 atoms, 100 k-points, bands at 146 k-points): 18 s on 16 vCPUs (AMD EPYC).", "Our DFT code, r²SCAN single point with band energies (8 atoms, 100 k-points, bands at 5 k-points): 19 s on 4 vCPUs (AMD EPYC).", "Our DFT code, HSE06 single point with band energies (8 atoms, 75 k-points, bands at 1 k-point): 2.7 min on 16 vCPUs (AMD EPYC).", "Our DFT code, HSE06 single point (8 atoms, 75 k-points): 2.3 min on 16 vCPUs (AMD EPYC).", "Our DFT code, r²SCAN single point with band energies (8 atoms, 75 k-points, bands at 4 k-points): 14 s on 4 vCPUs (AMD EPYC).", "Our DFT code, r²SCAN DFPT permittivity and Born charges with their ground state (8 atoms, 32 k-points): 2.3 min on 16 vCPUs (AMD EPYC).", "Our DFT code, r²SCAN DFPT Γ-point phonons with their ground state (8 atoms, 32 k-points): 12 min on 16 vCPUs (AMD EPYC).", "pydefect, finite-size charge corrections, 22 runs: 2 to 4 s each on 4 vCPUs (AMD EPYC), summing to 48 s.", "Its runs, timed or not, include those on the perfect crystal, and the semilocal search for the defect's structures."]}}